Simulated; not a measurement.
{"formula": "PrNiSi2", "space_group": "Cmcm", "property": "plasma frequency and Fermi velocity", "method": {"name": "r²SCAN", "program": "Our DFT code and BoltzTraP2 26.3.1", "known_error": "In our tests on 28 metals, its plasma frequencies missed the measured ones by 13% in the median and were mostly too high, most of all in the magnets Fe and FeSn, at 1.7 and 2.6 times the measured."}, "notes": ["BoltzTraP2 interpolated the bands from 643 irreducible k-points. The sums over the Fermi surface are at 300 K, without spin–orbit coupling. The plasma frequency is Drude's, unscreened. All electrons are taken to have one mean free path λ, which isn't calculated. Correlations that make electrons heavier are left out.", "The remaining notes are on the crystal's structure and ground state.", "Pr is calculated as trivalent, with its 4f electrons held in the core, so their moment and levels are left out. Its PAW file is pslibrary's, regenerated with an added f projector that was set by agreement with VASP."], "structure": {"cell": {"a": 4.174, "b": 16.465, "c": 4.065}, "sites": [["Pr", "4c", 0, 0.107, 0.25], ["Ni", "4c", 0, 0.3179, 0.25], ["Si", "4c", 0, 0.4589, 0.25], ["Si", "4c", 0, 0.75, 0.25]], "relaxed_in": "r²SCAN", "starting_structure": "a calculated one from the Materials Project"}, "values": {"plasma_frequency_eV": 4.55, "rms_fermi_velocity_1e5_m_per_s": 5.76, "resistivity_times_mean_free_path_1e-16_ohm_m2": 14.8, "lowest_plasma_frequency_eV": 3.52, "highest_plasma_frequency_eV": 5.14, "resistivity_times_mean_free_path_along_best_axis_1e-16_ohm_m2": 12.1, "resistivity_times_mean_free_path_along_worst_axis_1e-16_ohm_m2": 22.4}, "ground_state": {"method": "r²SCAN", "program": "our DFT code", "energy_above_hull_meV_per_atom": 0, "magnetic_order_without_4f_moments": "none"}, "notes_on_the_results": {"notes": ["The plasma frequency is 5.14 eV along c, 4.83 along a and 3.52 along b, with a root mean square of 4.55. On their own k-mesh, these sums have 0.42 states per eV and atom at the Fermi level.", "The resistivity times λ is 12.1 × 10⁻¹⁶ Ω m² along c, 13.3 along a and 22.4 along b, with a harmonic mean of 14.8."]}, "run_times": {"this_property": ["Our DFT code, r²SCAN single point with band energies (8 atoms, 320 k-points, bands at 102 k-points): 19 s on 4 vCPUs (AMD EPYC).", "Our DFT code, r²SCAN single point with band energies, 4 runs (8 atoms, 320 k-points): from 8 s (bands at 258 k-points) to 13 s (bands at 320 k-points) on 16 vCPUs (AMD EPYC), summing to 44 s.", "BoltzTraP2, band interpolation and Boltzmann transport, 3 runs (8 atoms, 5 bands): from 5 s (258 irreducible k-points) to 9 s (643 irreducible k-points) on 4 vCPUs (Intel Xeon), summing to 20 s.", "Together these used 14 vCPU-minutes."]}}